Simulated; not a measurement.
{"formula": "Ca2PaIr2", "space_group": "C2/c", "property": "Mössbauer parameters", "of": {"nucleus": "193Ir"}, "method": {"name": "r²SCAN", "program": "dft", "known_error": "These runs use's own PAW data, which differ from the ground state's."}, "notes": ["Spin–orbit coupling is left out, which can move the gradients at and beside Pa and Ir. In our tests it moved some heavy elements' by next to nothing, and Bi's in Bi₂Se₃ by over half.", "Where the asymmetry is near 1, the signs and Vzz's axis say little.", "The remaining notes are on the crystal's structure and ground state.", "Few compounds of Pa have been made, so a missing competing phase is likelier than usual.", "DFT can miss strong correlation in the 5f bands of protactinium, so the real states at the Fermi level may be quite different."], "values": {"sites": {"Ir": {"isomer_shift_mm_per_s": 2.7, "quadrupole_splitting_mm_per_s": 3.25, "Vzz_1e21_V_per_m2": 18.8, "asymmetry": 0.87, "Vzz_axis": "at 40° to its shortest bond (to Pa)"}}}, "structure": {"cell": {"a": 11.053, "b": 6.344, "c": 7.229, "beta": 98.71}, "sites": [["Ca", "8f", 0.1533, 0.1118, 0.1442], ["Pa", "4e", 0, 0.5666, 0.25], ["Ir", "8f", 0.1482, 0.35, 0.513]], "relaxed_in": "r²SCAN", "starting_structure": "a guess, made by putting other elements into another crystal's structure, and relaxing or resizing it with learned potentials"}, "ground_state": {"method": "r²SCAN", "program": "dft", "energy_above_hull_meV_per_atom": 0, "magnetic_order": "none"}, "notes_on_the_results": {"notes": ["The parameters are for atoms at rest. Velocities are for the γ ray of 73 keV. The splitting has the sign of eQVzz, for the ground level's tabulated quadrupole moment Q of +751 mb (Stone, IAEA, INDC(NDS)-0833, 2021).", "By Löwdin's projections in the DFT code, Ir's d orbitals hold 8.00 electrons, and dxy + dx²−y² − (dxz + dyz)/2 − dz² is −0.06, with z along the axis of Vzz. These counts move charge from anions to cations, so they compare only between sites with like neighbours, and to about 0.03 electron. A positive imbalance makes Vzz more positive, but uneven p orbitals, which aren't counted, often outweigh it.", "The isomer shift is against Ir metal, from the density at the nucleus by a straight line that is fitted to the measured shifts of 7 sites. So few sites make the known error itself unsure, and five of them are complex ions, which we calculated in salts of our own choice."]}, "run_times": {"this_property": ["r²SCAN single point with electric field gradients (10 atoms, 1,690 k-points): 57 s on 16 vCPUs (Intel Xeon).", "r²SCAN single point with electric field gradients on a coarser k-mesh as a check (10 atoms, 800 k-points): 1.9 min on 4 vCPUs (Intel Xeon).", "r²SCAN single point (10 atoms, 384 k-points): 50 s on 16 vCPUs (Intel Xeon).", "Together these used 36 vCPU-minutes."]}}